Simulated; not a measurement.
{"formula": "MoNiP2", "space_group": "P6_3/mmc", "property": "band gap", "method": {"name": "HSE06, without phonons or spin–orbit coupling", "program": "dft", "known_error": "In our tests HSE06 closed several narrow gaps, of up to 0.3 eV, and an optical one of 0.75 eV. A zero can also be false where the real crystal has a lower symmetry."}, "structure": {"cell": {"a": 3.333, "c": 11.124}, "sites": [["Mo", "2b", 0, 0, 0.25], ["Ni", "2a", 0, 0, 0], ["P", "4f", "1/3", "2/3", 0.1121]], "relaxed_in": "r²SCAN", "starting_structure": "a calculated one from the Materials Project"}, "values": {"band_gap_eV": 0.0}, "ground_state": {"method": "r²SCAN", "program": "dft", "energy_above_hull_meV_per_atom": 0, "band_gap_eV": 0.0, "magnetic_order": "none"}, "run_times": {"this_property": ["HSE06 single point with band energies (8 atoms, 192 k-points, bands at 6 k-points): 45 s on 16 vCPUs (AMD EPYC)."]}}